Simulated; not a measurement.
{"formula": "AcPdTaO6", "space_group": "P-31c", "property": "spin–orbit splittings at the band edges", "method": {"name": "r²SCAN with spin–orbit coupling", "program": "dft", "known_error": "In our tests on 11 semiconductors with no atom heavier than tellurium, r²SCAN's split-off energies were typically 5% under the measured ones (in Carrier and Wei, arXiv:cond-mat/0403409), while its gaps are usually too narrow, and its spin splittings have had only one test against measurement (Sakano et al., arXiv:1205.3005)."}, "notes": ["The bands, and so the gap, were made self-consistent with spin–orbit coupling, with no atom moved.", "The crystal has an inversion, which with time reversal keeps every level twofold, so no band's spins are split.", "Coordinates of k are in the reciprocal axes of the conventional cell.", "The remaining notes are on the crystal's structure and ground state.", "In our tests on compounds of Rh, Ir, Pd, Pt or Au with oxygen or a halogen, the gap in r²SCAN was typically 30 to 50% narrower than HSE06's, which may itself be too wide."], "values": {"r²SCAN_gap_without_the_coupling_eV": 2.17, "r²SCAN_gap_with_the_coupling_eV": 2.11, "valence_top_at": "near k = (0.67, −0.33, 0.28)", "conduction_bottom_at": "near k = (0.27, 0.27, 0.46)", "valence_spin_splitting_meV": 0, "valence_spin_splitting_coefficient_α_eV_Å": 0, "conduction_spin_splitting_meV": 0, "conduction_spin_splitting_coefficient_α_eV_Å": 0}, "structure": {"cell": {"a": 5.264, "c": 10.802}, "sites": [["Pd", "2c", "1/3", "2/3", 0.25], ["Ac", "2b", 0, 0, 0], ["Ta", "2d", "2/3", "1/3", 0.25], ["O", "12i", 0.0022, 0.3752, 0.6468]], "relaxed_in": "r²SCAN", "starting_structure": "a calculated one from the Alexandria database"}, "ground_state": {"method": "r²SCAN", "program": "dft", "energy_above_hull_meV_per_atom": 25, "magnetic_order": "none"}, "notes_on_the_results": {"notes": ["Without the coupling, neither edge is a threefold level that lies clear of the other bands, so no split-off energy is given."]}, "run_times": {"this_property": ["r²SCAN+SOC single point with band energies (18 atoms, 48 k-points, with a search for the band edges over many further k-points): 3.8 min on 16 vCPUs (Intel Xeon)."]}}